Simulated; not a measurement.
{"formula": "Ti2Pt2SnSi", "space_group": "Pm", "property": "refractive index and optical absorption", "method": {"name": "r²SCAN by independent particles, moved to HSE06's gap, without excitons, local fields, phonons or spin–orbit coupling", "program": "dft", "known_error": "In our tests on 54 crystals with direct gaps over 1.2 eV, it missed the refractive index measured below the gap by 3% on average, while Abbe numbers were about a quarter too high, and absorption near the edge was often only half the measured."}, "notes": ["If p, d or f levels of Pt form a band edge, spin–orbit coupling mixes them, which can brighten a weak or forbidden transition, though not one that parity forbids, and can shrink the spread between polarisations.", "The onsets share the error of HSE06's gap. In our tests on nine compounds of Pd, Pt or Ir without moments, none an oxide, fluoride or chloride, HSE06 missed the measured gap by 0.3 eV on average, either way.", "The remaining notes are on the crystal's structure and ground state.", "In an intermetallic compound, boride, carbide or silicide of a transition metal, the gap in r²SCAN can be too wide as well as too narrow.", "With spin–orbit coupling a gap in r²SCAN is usually too narrow, so it needn't be nearer the real one than the gap without."], "caution": "Some of these results are doubtful; see the notes after them.", "values": {"refractive_index_at_long_wavelengths": 3.99, "electronic_permittivity": 16.0, "refractive_index_at_589_nm": 5.46, "refractive_index_at_589_nm_by_polarisation": {"along b": 5.39, "at 6° from a": 5.45, "nearly perpendicular to the ab plane": 5.54}, "birefringence_at_long_wavelengths": 0.02, "birefringence_at_589_nm": 0.152, "abbe_number": null, "onset_of_direct_absorption_at_1_per_μm_eV": 1.91, "onset_above_band_gap_eV": 0.47, "onset_of_direct_absorption_at_10_per_μm_eV": 2.26, "direct_absorption_at_589_nm_per_μm": 4.2, "efficiency_of_an_ideal_solar_cell_0.5_μm_thick_by_direct_absorption_percent": 18.9}, "structure": {"cell": {"a": 10.441, "b": 4.257, "c": 10.469, "beta": 109.44}, "sites": [["Ti", "1a", 0, 0, 0], ["Ti", "1a", 0.2426, 0, 0.7536], ["Ti", "1a", 0.4903, 0, 0.4848], ["Ti", "1a", 0.751, 0, 0.2467], ["Ti", "1b", 0.1201, 0.5, 0.3632], ["Ti", "1b", 0.3687, 0.5, 0.1199], ["Ti", "1b", 0.627, 0.5, 0.8765], ["Ti", "1b", 0.8658, 0.5, 0.6202], ["Pt", "1a", 0.239, 0, 0.9987], ["Pt", "1a", 0.4962, 0, 0.7466], ["Pt", "1a", 0.7326, 0, 0.4838], ["Pt", "1a", 0.9999, 0, 0.2391], ["Pt", "1b", 0.1178, 0.5, 0.6361], ["Pt", "1b", 0.3673, 0.5, 0.357], ["Pt", "1b", 0.635, 0.5, 0.1321], ["Pt", "1b", 0.882, 0.5, 0.8826], ["Sn", "1a", 0.4977, 0, -0.0001], ["Sn", "1a", 0.7478, 0, 0.7452], ["Sn", "1a", 0.9951, 0, 0.4955], ["Sn", "1b", 0.3669, 0.5, 0.6165], ["Si", "1a", 0.2455, 0, 0.243], ["Si", "1b", 0.1203, 0.5, 0.8757], ["Si", "1b", 0.619, 0.5, 0.3671], ["Si", "1b", 0.875, 0.5, 0.1223]], "relaxed_in": "r²SCAN", "starting_structure": "a calculated one from the Open Quantum Materials Database"}, "ground_state": {"method": "r²SCAN", "program": "dft", "energy_above_hull_meV_per_atom": 27, "magnetic_order": "none"}, "notes_on_the_results": {"notes": ["Every transition is moved up by 0.46 eV, which makes the least direct gap 1.46 eV, as in HSE06. The band gap in HSE06 is 1.44 eV, and without phonons nothing is absorbed between the two.", "The transition across r²SCAN's least direct gap, at Γ, is forbidden or nearly so: its Kane energy 2|p|²/m is under 0.01 eV. The first transition at that point whose mean Kane energy is 1 eV or more lies 1.02 eV higher.", "Direct absorption that is under 1 per μm, but can still matter in a thick piece, begins at the least direct gap of 1.46 eV.", "Some polarisation reaches 1 per μm at 1.85 eV, and at 1.98 eV all of them do, a spread of 0.13 eV. The first polarisation lies at 27° from c and the last at 38° from a, 81° apart.", "Up to 8 eV, the mean ε₂, smoothed by 0.1 eV, has peaks of 42 at 2.7 eV, 19 at 4.7 eV, 15 at 5.8 eV and 12 at 6.6 eV.", "Light of 589 nm lies above the direct gap, so the index there is the real part of a complex one, which we haven't tested and which can change fast with the wavelength. The mean index rises by 2.0431 from 656 to 486 nm, for an Abbe number of 2.2, which doesn't count, since the crystal absorbs at or near those wavelengths.", "Sunlight (AM1.5G) offers 31.3 mA/cm² above the band gap of 1.44 eV, of which a film 500 nm thick on a mirror, with no reflection at its front, absorbs 18.2. With only the radiative loss of a perfect absorber with that gap, a film's efficiency would be 18.9%.", "Spin–orbit coupling, which is left out, narrows the least direct gap by 0.08 eV, and may move the onsets by as much.", "The remaining notes are on the crystal's structure and ground state.", "The ground state's band edges weren't searched for again with spin–orbit coupling, so its gap with that may be too wide."]}, "run_times": {"this_property": ["HSE06 single point with band energies (24 atoms, 48 k-points, bands at 4 k-points): 1.8 min on 32 vCPUs (Intel Xeon).", "r²SCAN single point with independent-particle optics (24 atoms, 40 k-points, 20-point k-mesh for the optics, 323 bands, k·p interpolation between the k-points): 2.3 min on 4 vCPUs (AMD EPYC).", "r²SCAN single point with independent-particle optics (24 atoms, 40 k-points, 1 k-point for the optics, 113 empty bands): 81 s on 4 vCPUs (AMD EPYC).", "Together these used 73 vCPU-minutes."]}}